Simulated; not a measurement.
{"formula": "Ba3GeO5", "space_group": "R3m", "property": "Bader charges", "method": {"name": "r²SCAN, with Bader's analysis of the density", "program": "our DFT code", "known_error": "In our tests on over 100 crystals, our DFT code's and VASP's mean charges of an element differed by 0.01 e in the median, and by about 0.3 e at most, in perchlorates, where our DFT code's match a calculation with all the electrons."}, "notes": ["Sites are numbered by element in the order of the structure's list, and are given only where an element's atoms differ by 0.05 e or more.", "A Bader charge is not an oxidation state: in a salt it's usually smaller, and in an alloy it also counts how the atoms share the space.", "Our own script averages the atoms' charges, and gives any maximum of the density on a bond between two like atoms of a non-metal or metalloid to those atoms.", "The remaining notes are on the crystal's structure and ground state.", "The gap in r²SCAN is typically 20 to 30% too narrow, by our tests."], "values": {"mean_charges_e": {"Ba": 1.56, "Ge": 2.38, "O": -1.41}, "charges_of_unlike_sites_e": {"O1": -1.45, "O2": -1.4, "O3": -1.41, "O4": -1.41, "O5": -1.46, "O6": -1.44, "O7": -1.4, "O8": -1.4, "O9": -1.4}, "mean_basin_volumes_Å3": {"Ba": 25.8, "Ge": 8.6, "O": 17.6}}, "structure": {"cell": {"a": 7.975, "c": 28.396}, "sites": [["Ba", "9b", 0.1567, 0.8433, 0], ["Ba", "9b", 0.1659, 0.8341, 0.7772], ["Ba", "9b", 0.1767, 0.8233, 0.5548], ["Ge", "3a", 0, 0, 0.2215], ["Ge", "3a", 0, 0, 0.4404], ["Ge", "3a", 0, 0, 0.6611], ["O", "3a", 0, 0, 0.0562], ["O", "3a", 0, 0, 0.1595], ["O", "3a", 0, 0, 0.3779], ["O", "3a", 0, 0, 0.5987], ["O", "3a", 0, 0, 0.8291], ["O", "3a", 0, 0, 0.9431], ["O", "9b", 0.1204, 0.8796, 0.6822], ["O", "9b", 0.1209, 0.8791, 0.4611], ["O", "9b", 0.2121, 0.7879, 0.9079]], "relaxed_in": "r²SCAN", "starting_structure": "a calculated one from the Alexandria database"}, "ground_state": {"method": "r²SCAN", "program": "our DFT code", "energy_above_hull_meV_per_atom": 51, "magnetic_order": "none"}, "notes_on_the_results": {"notes": ["The remaining notes are on the crystal's structure and ground state.", "The crystal lies 51 meV per atom above another structure of this formula, one from the Materials Project in space group P4/ncc."]}, "run_times": {"this_property": ["Our DFT code, r²SCAN single point with Bader charges (27 atoms, 108 k-points): 23 s on 16 vCPUs (AMD EPYC)."]}}